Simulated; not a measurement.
{"formula": "RbSrIrCl6", "space_group": "P312", "property": "refractive index and optical absorption", "method": {"name": "r²SCAN+rVV10 by independent particles, moved to HSE06's gap, without excitons, local fields, phonons or spin–orbit coupling", "program": "dft", "known_error": "In our tests on 54 crystals with direct gaps over 1.2 eV, it missed the refractive index measured below the gap by 3% on average, while Abbe numbers were about a quarter too high, and absorption near the edge was often only half the measured."}, "notes": ["If p, d or f levels of Ir form a band edge, spin–orbit coupling mixes them, which can brighten a weak or forbidden transition, though not one that parity forbids.", "If this gap lies between the filled and the empty d levels of Ir, excitations within that shell can absorb light far below it.", "The onsets share the error of HSE06's gap. We have no test on such crystals, and in our tests on nine compounds of Pd, Pt or Ir without moments, none an oxide, fluoride or chloride, HSE06 missed the measured gap by 0.3 eV on average, either way.", "The remaining notes are on the crystal's structure and ground state.", "In our tests on compounds of Rh, Ir, Pd, Pt or Au with oxygen or a halogen, the gap in r²SCAN+rVV10 was typically 30 to 50% narrower than HSE06's, which may itself be too wide.", "With spin–orbit coupling a gap in r²SCAN+rVV10 is usually too narrow, so it needn't be nearer the real one than the gap without."], "caution": "Some of these results are doubtful; see the notes after them.", "values": {"refractive_index_at_long_wavelengths": 1.72, "electronic_permittivity": 2.96, "refractive_index_at_589_nm": 1.75, "refractive_index_at_589_nm_by_polarisation": {"across c": 1.75, "along c": 1.74}, "birefringence_at_long_wavelengths": 0.012, "birefringence_at_589_nm": 0.013, "abbe_number": 33, "onset_of_direct_absorption_at_1_per_μm_eV": 3.9, "onset_above_band_gap_eV": 0.13, "onset_of_direct_absorption_at_10_per_μm_eV": 5.83, "direct_absorption_at_589_nm_per_μm": 0, "efficiency_of_an_ideal_solar_cell_0.5_μm_thick_by_direct_absorption_percent": 0.1}, "structure": {"cell": {"a": 6.862, "c": 6.883}, "sites": [["Rb", "1a", 0, 0, 0], ["Sr", "1d", "1/3", "2/3", 0.5], ["Ir", "1f", "2/3", "1/3", 0.5], ["Cl", "6l", 0.3905, 0.0562, 0.7049]], "relaxed_in": "r²SCAN+rVV10", "starting_structure": "a calculated one from the Alexandria database"}, "ground_state": {"method": "r²SCAN+rVV10", "program": "dft", "energy_above_hull_meV_per_atom": 84, "magnetic_order": "none"}, "notes_on_the_results": {"notes": ["Every transition is moved up by 1.23 eV, which makes the least direct gap 3.78 eV, as in HSE06. That is also its band gap, to within 0.02 eV.", "The transition across r²SCAN+rVV10's least direct gap, at L, is forbidden or nearly so: its Kane energy 2|p|²/m is under 0.01 eV. The first transition at that point whose mean Kane energy is 1 eV or more lies 2.49 eV higher.", "Up to 11 eV, the mean ε₂, smoothed by 0.1 eV, has peaks of 0.33 at 4.1 eV, 3.9 at 6.3 eV and 9.4 at 7.6 eV.", "Spin–orbit coupling, which is left out, narrows the least direct gap by 0.20 eV, and may move the onsets by as much."]}, "run_times": {"this_property": ["HSE06 single point with band energies (9 atoms, 4×4×4 k-mesh, bands at 2 k-points): 72 s on 16 vCPUs (Intel Xeon).", "r²SCAN+rVV10 single point with independent-particle optics (9 atoms, 4×4×4 k-mesh, 99 bands, k·p interpolation between the k-points): 59 s on 4 vCPUs (Intel Xeon).", "r²SCAN+rVV10 single point with independent-particle optics (9 atoms, 4×4×4 k-mesh, 1 k-point for the optics, 31 empty bands): 35 s on 4 vCPUs (Intel Xeon).", "Together these used 25 vCPU-minutes."]}}